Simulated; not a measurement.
{"formula": "Mg2RuSi2", "space_group": "C2/m", "property": "electric field gradients and quadrupole couplings", "method": {"name": "r²SCAN", "program": "dft", "known_error": "In our tests on 74 crystals, 83 quadrupole couplings of various elements lay typically 10% from the measured ones, and within 25% four times in five, though small ones can be far off."}, "notes": ["The gradients are for atoms at rest. Vzz is the tensor's principal value of largest size. A coupling is the size of eQVzz/h, for the isotope's tabulated quadrupole moment Q (Stone, IAEA, INDC(NDS)-0833, 2021). A site's number counts its element's sites in the structure's order."], "caution": "Some of these results are doubtful; see the notes after them.", "values": {"sites": {"Mg1": {"Vzz_1e21_V_per_m2": -1.19, "asymmetry": 0.54, "Vzz_axis": "at 75° to its shortest bond (to Si)", "isotope": "25Mg", "quadrupole_coupling_size_MHz": 5.73, "highest_NQR_line_MHz": 1.64}, "Mg2": {"Vzz_1e21_V_per_m2": -0.49, "asymmetry": 0.51, "Vzz_axis": "at 12° to its shortest bond (to Si)", "isotope": "25Mg", "quadrupole_coupling_size_MHz": 2.35, "highest_NQR_line_MHz": 0.675}, "Ru": {"Vzz_1e21_V_per_m2": -4.22, "asymmetry": 0.91, "isotope": "101Ru", "quadrupole_coupling_size_MHz": 46.9, "highest_NQR_line_MHz": 12.6}, "Si1": {"Vzz_1e21_V_per_m2": -2.43, "asymmetry": 0.91}, "Si2": {"Vzz_1e21_V_per_m2": -3.18, "asymmetry": 0.36}}}, "structure": {"cell": {"a": 9.853, "b": 4.043, "c": 9.606, "beta": 118.5}, "sites": [["Mg", "4i", 0.0081, 0, 0.1786], ["Mg", "4i", 0.1957, 0, 0.6112], ["Ru", "4i", 0.2745, 0, 0.1307], ["Si", "4i", 0.3607, 0, 0.9392], ["Si", "4i", 0.4975, 0, 0.6208]], "relaxed_in": "r²SCAN", "starting_structure": "a calculated one from the Alexandria database"}, "ground_state": {"method": "r²SCAN", "program": "dft", "energy_above_hull_meV_per_atom": 30, "magnetic_order": "none"}, "notes_on_the_results": {"notes": ["At Ru, Si1 and Si2, a coarser mesh of k-points may change the gradient by up to a quarter, or by 0.04 × 10²¹ V/m² where it is small.", "Where the asymmetry is near 1, Vzz's sign and axis say little."]}, "run_times": {"this_property": ["r²SCAN single point with electric field gradients, 2 runs (10 atoms): 12 s (1,200 k-points) and 20 s (2,400 k-points) on 16 vCPUs (AMD EPYC)."]}}